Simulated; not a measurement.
{"formula": "SrVO3Cl", "space_group": "Pnma", "property": "effective masses", "method": {"name": "r²SCAN without spin–orbit coupling or phonons, as the bare bands' conductivity masses, averaged over each edge's carriers at 300 K", "program": "The DFT code and BoltzTraP2 26.3.1"}, "notes": ["A carrier's mass is the harmonic mean over directions.", "The distance to the next band is the least at one k-point, among the states within 0.1 eV of the edge.", "The remaining notes are on the crystal's structure and ground state.", "In our tests on thirteen oxides of pentavalent V, the gap in r²SCAN was from 13% narrower than the measured one to 30% wider, and more often wider."], "caution": "Some of these results are doubtful; see the notes after them.", "values": {"electron_mass_mₑ": 3.6, "electron_masses_by_direction_mₑ": {"along b": 1.7, "along a": 6.7, "along c": 10}, "electron_density_of_states_mass_mₑ": 3.8, "effective_density_of_conduction_states_at_300_K_per_cm3": 1.9e+20, "conduction_bottom_at": "Γ", "distance_to_the_next_conduction_band_eV": 0.0, "hole_mass_mₑ": 2.9, "hole_masses_by_direction_mₑ": {"along b": 1.1, "along c": 16, "along a": 38}, "hole_density_of_states_mass_mₑ": 5.3, "effective_density_of_valence_states_at_300_K_per_cm3": 3.1e+20, "valence_top_at": "Γ", "distance_to_the_next_valence_band_eV": 0.0}, "structure": {"cell": {"a": 10.11, "b": 5.254, "c": 6.965}, "sites": [["Sr", "4c", 0.1921, 0.25, 0.0967], ["V", "4c", 0.0416, 0.25, 0.5544], ["O", "4c", 0.1409, 0.25, 0.7346], ["O", "8d", 0.0996, 0.5075, 0.4047], ["Cl", "4c", 0.393, 0.25, 0.4321]], "relaxed_in": "r²SCAN", "starting_structure": "a calculated one from the Materials Project"}, "ground_state": {"method": "r²SCAN", "program": "dft", "energy_above_hull_meV_per_atom": 0, "magnetic_order": "none"}, "notes_on_the_results": {"on_the_method": {"known_error": "We have no test on bands as narrow as its electrons', whose masses depend strongly on the functional, and whose real carriers often hop as small polarons, while in our tests the holes' masses of nine semiconductors were 13% off HSE06's."}}, "run_times": {"this_property": ["r²SCAN single point with band energies, 5 runs (24 atoms, 36 k-points): from 10 s (bands at 36 k-points) to 39 s (bands at 320 k-points) on 16 vCPUs (AMD EPYC), summing to 2.1 min.", "BoltzTraP2, band interpolation and Boltzmann transport (24 atoms, 10 bands, 398 irreducible k-points): 9 s on 4 vCPUs (AMD EPYC).", "Together these used 34 vCPU-minutes."]}}